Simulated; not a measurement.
{"formula": "NaLiAc2Te4", "space_group": "P2/m", "property": "refractive index and optical absorption", "method": {"name": "r²SCAN+rVV10 by independent particles, moved to HSE06's gap, without excitons, local fields, phonons or spin–orbit coupling", "program": "dft", "known_error": "In our tests on 54 crystals with direct gaps over 1.2 eV, it missed the refractive index measured below the gap by 3% on average, while Abbe numbers were about a quarter too high, and absorption near the edge was often only half the measured."}, "notes": ["If p, d or f levels of Te form a band edge, spin–orbit coupling mixes them, which can brighten a weak or forbidden transition, though not one that parity forbids.", "The onsets share the error of HSE06's gap. In our tests on 150 semiconductors to which it gave 1 to 4 eV, HSE06 missed the measured gap by 0.3 eV on average, and was up to about 1 eV too narrow in ionic ones.", "The remaining notes are on the crystal's structure and ground state.", "The gap in r²SCAN+rVV10 is typically 20 to 30% too narrow, by our tests.", "With spin–orbit coupling a gap in r²SCAN+rVV10 is usually too narrow, so it needn't be nearer the real one than the gap without."], "caution": "Some of these results are doubtful; see the notes after them.", "values": {"refractive_index_at_long_wavelengths": 2.54, "electronic_permittivity": 6.47, "refractive_index_at_589_nm": 2.82, "refractive_index_at_589_nm_by_polarisation": {"perpendicular to the bc plane": 2.76, "along b": 2.85, "along c": 2.85}, "birefringence_at_long_wavelengths": 0.074, "birefringence_at_589_nm": 0.094, "abbe_number": null, "onset_of_direct_absorption_at_1_per_μm_eV": 2.73, "onset_above_band_gap_eV": 0.69, "onset_of_direct_absorption_at_10_per_μm_eV": 2.85, "direct_absorption_at_589_nm_per_μm": 0, "efficiency_of_an_ideal_solar_cell_0.5_μm_thick_by_direct_absorption_percent": 6.0}, "structure": {"cell": {"a": 7.768, "b": 4.715, "c": 8.166, "beta": 110.51}, "sites": [["Na", "1a", 0, 0, 0], ["Li", "1f", 0, 0.5, 0.5], ["Ac", "1e", 0.5, 0.5, 0], ["Ac", "1g", 0.5, 0, 0.5], ["Te", "2m", 0.2372, 0, 0.7429], ["Te", "2n", 0.2396, 0.5, 0.2494]], "relaxed_in": "r²SCAN+rVV10", "starting_structure": "a calculated one from the Alexandria database"}, "ground_state": {"method": "r²SCAN+rVV10", "program": "dft", "energy_above_hull_meV_per_atom": 45, "magnetic_order": "none"}, "notes_on_the_results": {"notes": ["Every transition is moved up by 0.29 eV, which makes the least direct gap 2.06 eV, as in HSE06. That is also its band gap, to within 0.02 eV.", "The transition across r²SCAN+rVV10's least direct gap, at Γ, is forbidden or nearly so: its Kane energy 2|p|²/m is under 0.01 eV. The first transition at that point whose mean Kane energy is 1 eV or more lies 0.72 eV higher.", "Direct absorption that is under 1 per μm, but can still matter in a thick piece, begins at the least direct gap of 2.06 eV.", "The polarisations' onsets lie close together: their spread, from where one reaches 1 per μm to where all do, is 0.05 eV.", "Up to 9 eV, the mean ε₂, smoothed by 0.1 eV, has peaks of 7.7 at 3.5 eV and 12 at 5.4 eV.", "The mean index rises by 0.3211 from 656 to 486 nm, for an Abbe number of 5.7, which doesn't count, since the crystal absorbs at or near those wavelengths.", "Sunlight (AM1.5G) offers 13.6 mA/cm² above the band gap of 2.04 eV, of which a film 500 nm thick on a mirror, with no reflection at its front, absorbs 3.8. With only the radiative loss of a perfect absorber with that gap, a film's efficiency would be 6.0%.", "Spin–orbit coupling, which is left out, narrows the least direct gap by 0.23 eV, and may move the onsets by as much."]}, "run_times": {"this_property": ["HSE06 single point with band energies (8 atoms, 45 k-points, bands at 7 k-points): 44 s on 16 vCPUs (Intel Xeon).", "r²SCAN+rVV10 single point with independent-particle optics, 2 runs (8 atoms, 54 k-points): 64 s (1 k-point for the optics, 41 empty bands) and 24 min (73 empty bands, k·p interpolation between the k-points) on 4 vCPUs (Intel Xeon).", "Together these used 1.9 vCPU-hours."]}}